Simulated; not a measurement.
{"formula": "BaMgMnTe3", "space_group": "Cmcm", "property": "phonon spectrum", "method": {"name": "harmonic phonons by finite displacements in r²SCAN+rVV10", "program": "The DFT code for the forces and phonopy 4.13 for the interpolation, with our own scripts for the force constants and sums", "known_error": "In our tests of r²SCAN on magnetic insulators, mostly with a U, the highest optical frequency at Γ, without any longitudinal shift, was typically 1% from the measured one and at worst 35% (17 crystals), and the entropy, which lacks the spins' part, up to 22% too low (4)."}, "notes": ["The force constants are from frozen waves at 8 distinct wavevectors, on a superlattice that is at least 8 Å across.", "Its magnetic state has less symmetry than its space group, as has any distortion that comes with it, which can split modes, and where it makes two kinds of one named point, the softer is listed.", "The LO–TO splitting is from Born charges and ε∞ found by perturbation theory with PBEsol+U, on the crystal as relaxed in PBEsol+U, with a U of 3.9 eV on Mn, so the longitudinal modes and the highest frequency are less sure than the rest.", "The optical frequencies at Γ are without the shift of the longitudinal modes.", "On a superlattice under 10 Å across the displacements may be off by 5% or more, since it has few of the long waves on which they rest.", "The sums over the modes are given whether or not the crystal survives to each temperature, and leave out anharmonicity, thermal expansion and the spins' part.", "An instability between the calculated wavevectors could be missed, as could a weak one to a uniform strain.", "The Debye temperature is that of a Debye spectrum with the same mean frequency, and can lie far from the usual one, which rests on the sound waves.", "The dispersion's lines are in the reciprocal axes of the conventional cell, and run from Γ up to the wave that doubles the primitive cell. A point with * is interpolated, which is least sure for the lowest branches, and can make a real mode imaginary. At ζ = 0 the longitudinal modes have their shift for that direction. On a superlattice under 10 Å across, a low mode with * can be off by half or more, as one was in our test of HfVGe. The moments make some equivalent directions unlike. Each line is only one of those, and its indices don't say which.", "Wavevectors q are in the reciprocal axes of the conventional cell. After ≡ comes the shortest equivalent one.", "The values leave out spin–orbit coupling.", "The remaining notes are on the crystal's structure and ground state.", "Without a U, the gap in r²SCAN+rVV10 of a compound with moments on an open d shell can be several times too narrow.", "With spin–orbit coupling a gap in r²SCAN+rVV10 is usually too narrow, so it needn't be nearer the real one than the gap without.", "r²SCAN+rVV10 can choose the wrong magnetic order, or give one to a crystal that really has none."], "caution": "The crystal's structure or ground state is in some doubt; see the notes after the results.", "values": {"has_imaginary_modes": false, "highest_frequency_cm-1": 243, "optical_frequencies_at_gamma_cm-1": [40, 42, 49, 55, 58, 63, 68, 69, 70, 71, 77, 85, 86, 86, 87, 91, 92, 105, 113, 124, 129, 135, 136, 152, 163, 179, 191, 192, 195, 196, 206, 212, 234], "highest_longitudinal_frequency_at_gamma_cm-1": 243, "frequencies_at_zone_boundary_cm-1": {"q = (0, 0, 1/2)": [22, 22, 28, 28, 45, 45, 59, 59, 63, 63, 70, 70, 73, 73, 88, 88, 89, 89, 91, 91, 106, 106, 127, 127, 135, 135, 162, 162, 192, 192, 198, 198, 207, 207, 225, 225], "q = (1, 0, 0) ≡ (0, 1, 0)": [23, 39, 40, 44, 45, 54, 56, 58, 60, 62, 62, 63, 63, 75, 77, 79, 86, 88, 89, 98, 110, 116, 127, 135, 136, 138, 155, 164, 179, 191, 193, 195, 199, 204, 222, 243], "q = (1, 0, 1/2) ≡ (0, 1, 1/2)": [37, 37, 48, 48, 50, 50, 54, 54, 57, 57, 65, 65, 69, 69, 79, 79, 89, 89, 90, 90, 108, 108, 130, 130, 137, 137, 162, 162, 190, 190, 192, 192, 212, 212, 224, 224], "q = (1/2, 1/2, 0)": [43, 44, 48, 56, 57, 58, 63, 65, 71, 72, 74, 75, 75, 84, 86, 89, 93, 95, 98, 106, 110, 115, 124, 124, 133, 139, 148, 165, 167, 183, 189, 194, 196, 202, 219, 230], "q = (1/2, 1/2, 1/2)": [46, 46, 52, 52, 54, 54, 68, 68, 72, 72, 74, 74, 80, 80, 87, 87, 94, 94, 100, 100, 113, 113, 124, 124, 136, 136, 158, 158, 170, 170, 195, 195, 211, 211, 215, 215]}, "dispersion_cm-1": {"(ζ, 0, 0)": {"ζ = 0": [0, 0, 0, 40, 42, 49, 55, 58, 63, 68, 69, 70, 72, 77, 85, 86, 87, 88, 91, 92, 105, 113, 124, 129, 136, 152, 163, 171, 179, 191, 195, 196, 206, 208, 212, 234], "ζ = 1/2*": [42, 45, 54, 55, 56, 58, 58, 63, 67, 72, 75, 78, 80, 86, 86, 88, 90, 93, 99, 106, 111, 114, 124, 124, 133, 139, 148, 165, 167, 183, 189, 194, 196, 202, 219, 229], "ζ = 1": [23, 39, 40, 44, 45, 54, 56, 58, 60, 62, 62, 63, 63, 75, 77, 79, 86, 88, 89, 98, 110, 116, 127, 135, 136, 138, 155, 164, 179, 191, 193, 195, 199, 204, 222, 243]}, "(0, ζ, 0)": {"ζ = 0": [0, 0, 0, 40, 42, 49, 55, 58, 63, 68, 69, 70, 71, 77, 86, 86, 86, 87, 91, 105, 108, 113, 126, 129, 135, 136, 152, 167, 179, 191, 192, 196, 204, 206, 212, 243], "ζ = 1/2*": [15, 25, 35, 40, 46, 47, 49, 59, 62, 62, 67, 69, 72, 72, 77, 87, 87, 90, 92, 96, 111, 113, 126, 133, 135, 137, 154, 166, 179, 191, 192, 196, 202, 204, 218, 243], "ζ = 1": [23, 39, 40, 44, 45, 54, 56, 58, 60, 62, 62, 63, 63, 75, 77, 79, 86, 88, 89, 98, 110, 116, 127, 135, 136, 138, 155, 164, 179, 191, 193, 195, 199, 204, 222, 243]}, "(0, 0, ζ)": {"ζ = 0": [0, 0, 0, 40, 42, 49, 55, 58, 63, 68, 69, 71, 73, 77, 85, 86, 86, 91, 92, 92, 105, 113, 124, 129, 135, 136, 159, 163, 191, 192, 195, 196, 206, 209, 217, 234], "ζ = 1/4*": [11, 15, 23, 34, 38, 54, 55, 59, 62, 67, 69, 71, 73, 73, 86, 87, 87, 91, 91, 92, 105, 110, 125, 129, 135, 136, 160, 163, 191, 192, 197, 197, 206, 209, 219, 231], "ζ = 1/2": [22, 22, 28, 28, 45, 45, 59, 59, 63, 63, 70, 70, 73, 73, 88, 88, 89, 89, 91, 91, 106, 106, 127, 127, 135, 135, 162, 162, 192, 192, 198, 198, 207, 207, 225, 225]}}, "density_of_states": {"bin_width_cm-1": 20, "percent_of_modes": [0, 4, 16, 17, 17, 7, 9, 6, 5, 7, 9, 3, 0]}, "mean_frequency_cm-1": 112, "mean_frequency_by_element_cm-1": {"Ba": 75, "Mg": 161, "Mn": 160, "Te": 92}, "debye_temperature_of_the_mean_frequency_K": 215, "widest_gap_cm-1": 7, "branch_groups": [{"branches": 22, "range_cm-1": [0, 116], "kinetic_energy_percent": {"Te": 64, "Ba": 26}}, {"branches": 14, "range_cm-1": [123, 243], "kinetic_energy_percent": {"Mg": 39, "Mn": 31, "Te": 28}}], "zero_point_energy_meV_per_atom": 20.9, "vibrational_free_energy_meV_per_atom": {"50 K": 19, "100 K": 12, "200 K": -17, "298 K": -57, "600 K": -225, "1000 K": -507}, "vibrational_entropy_J_per_K_mol_atoms": {"50 K": 8.1, "100 K": 19.4, "200 K": 34.6, "298 K": 44.1, "600 K": 61.3, "1000 K": 73.9}, "isochoric_heat_capacity_J_per_K_mol_atoms": {"50 K": 12.5, "100 K": 19.7, "200 K": 23.4, "298 K": 24.2, "600 K": 24.8, "1000 K": 24.9}, "isochoric_specific_heat_at_298_K_J_per_g_K": 0.242, "mean_on_site_force_constant_N_per_m": {"Ba": 52, "Mg": 40, "Mn": 95, "Te": 78}, "rms_displacement_along_one_axis_at_298_K_Å": {"Ba": 0.127, "Mg": 0.14, "Mn": 0.121, "Te": 0.116}, "rms_displacement_along_one_axis_at_0_K_Å": {"Ba": 0.044, "Mg": 0.07, "Mn": 0.051, "Te": 0.042}, "rms_displacement_by_axis_at_298_K_Å": {"Ba": {"a": 0.105, "b": 0.118, "c": 0.153}, "Mg": {"a": 0.139, "b": 0.156, "c": 0.124}, "Mn": {"a": 0.112, "b": 0.12, "c": 0.132}, "Te": {"a": 0.114, "b": 0.119, "c": 0.114}}}, "structure": {"cell": {"a": 4.47, "b": 14.937, "c": 11.098}, "sites": [["Ba", "4c", 0, 0.2454, 0.25], ["Mg", "4a", 0, 0, 0], ["Mn", "4c", 0, 0.5301, 0.25], ["Te", "4c", 0, 0.9273, 0.25], ["Te", "8f", 0, 0.3665, 0.5525]], "relaxed_in": "r²SCAN+rVV10", "starting_structure": "a calculated one from the Open Quantum Materials Database"}, "ground_state": {"method": "r²SCAN+rVV10", "program": "dft", "energy_above_hull_meV_per_atom": 23, "magnetic_order": "antiferromagnetic"}, "notes_on_the_results": {"notes": ["The zone's boundary is listed only where a wave doubles the cell. The softest mode there has 62% of its kinetic energy on Te and 28% on Ba, and moves the atoms mostly along b.", "The forces are those of its calculated antiferromagnetic order at 0 K.", "The remaining notes are on the crystal's structure and ground state.", "The ground state's band edges weren't searched for again with spin–orbit coupling, so its gap with that may be too wide."]}, "run_times": {"this_property": ["r²SCAN+rVV10 single point, 97 runs (spin-polarised): from 32 s (24 atoms, 48 k-points) to 1.7 min (48 atoms, 24 k-points) on 16 vCPUs (AMD EPYC), summing to 1.9 h.", "PBEsol+U single point (24 atoms, 12 k-points, spin-polarised): 26 s on 4 vCPUs (AMD EPYC).", "PBEsol+U single point (24 atoms, 60 k-points, spin-polarised): 21 s on 16 vCPUs (AMD EPYC).", "PBEsol+U relaxation (24 atoms, 12 k-points, spin-polarised, 6 steps): 21 s on 16 vCPUs (AMD EPYC).", "PBEsol+U single point with band energies, 2 runs (24 atoms, 60 k-points, spin-polarised): 41 s (bands at 26 k-points) and 67 s (bands at 63 k-points) on 16 vCPUs (AMD EPYC).", "PBEsol+U DFPT permittivity and Born charges with their ground state (24 atoms, 24 k-points, further k-points of its own for the field's response, spin-polarised): 3.4 min on 16 vCPUs (AMD EPYC).", "phonopy, phonon spectrum and thermal properties from given force constants (12 atoms): 3 s on 4 vCPUs (AMD EPYC).", "phonopy, phonon density of states from given force constants (12 atoms): 2 s on 4 vCPUs (AMD EPYC).", "phonopy, phonon dispersion from given force constants (12 atoms): 1 s on 4 vCPUs (AMD EPYC).", "Together these used 32 vCPU-hours."]}}